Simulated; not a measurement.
{"formula": "GdAu", "space_group": "Pm-3m", "property": "plasma frequency and Fermi velocity", "method": {"name": "r²SCAN", "program": "The DFT code and BoltzTraP2 26.3.1", "known_error": "In our tests on 28 metals, its plasma frequencies missed the measured ones by 13% in the median and were mostly too high, most of all in the magnets Fe and FeSn, at 1.7 and 2.6 times the measured."}, "notes": ["BoltzTraP2 interpolated the bands from 210 irreducible k-points. The sums over the Fermi surface are at 300 K, without spin–orbit coupling, averaged over magnetic domains. The plasma frequency is Drude's, unscreened. All electrons are taken to have one mean free path λ, which isn't calculated. Correlations that make electrons heavier are left out.", "These are the figures of the magnetic order that is given, and can change much with that order.", "The remaining notes are on the crystal's structure and ground state.", "A real form can lie above another if it is made at high pressure or temperature. DFT can also misrank two forms, as r²SCAN puts rutile above anatase, and hcp Co above bcc.", "r²SCAN can choose the wrong magnetic order in a metal."], "caution": "The crystal's structure or ground state is in some doubt; see the notes after the results.", "values": {"plasma_frequency_eV": 4.96, "rms_fermi_velocity_1e5_m_per_s": 6.5, "resistivity_times_mean_free_path_1e-16_ohm_m2": 13.7}, "structure": {"cell": {"a": 3.62}, "sites": [["Gd", "1a", 0, 0, 0], ["Au", "1b", 0.5, 0.5, 0.5]], "relaxed_in": "r²SCAN", "starting_structure": "a measured one from the Crystallography Open Database"}, "ground_state": {"method": "r²SCAN", "program": "dft", "energy_above_hull_meV_per_atom": 38, "magnetic_order": "antiferromagnetic"}, "notes_on_the_results": {"notes": ["On their own k-mesh, these sums have 0.53 states per eV and atom at the Fermi level.", "The remaining notes are on the crystal's structure and ground state.", "The crystal lies 38 meV per atom above another structure of this formula, one built by analogy with a form of TbAu, in space group Cmcm.", "In its magnetic order, a distortion strains the crystal by up to 0.9%, which is averaged out in the structure that is given."]}, "run_times": {"this_property": ["r²SCAN single point with band energies, 3 runs (4 atoms, 2,106 k-points, spin-polarised): from 13 s (bands at 210 k-points) to 17 s (bands at 320 k-points) on 16 vCPUs (AMD EPYC), summing to 45 s.", "BoltzTraP2, band interpolation and Boltzmann transport, 2 runs (4 atoms, 10 bands): 13 s (210 irreducible k-points) and 14 s (90 irreducible k-points) on 4 vCPUs (AMD EPYC).", "Together these used 14 vCPU-minutes."]}}